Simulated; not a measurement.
{"formula": "U2PN2", "space_group": "P-3m1", "property": "optical response and colour of a metal", "method": {"name": "r²SCAN", "program": "dft", "known_error": "In our tests on 21 metals, its reflectance near 633 nm missed the measured one by 4 percentage points in the median, but by 19 to 28 in copper, TiN and AuAl₂, and in an earlier test by 38 in VN."}, "notes": ["The spectrum is that of independent particles, without local fields or spin–orbit coupling. The free electrons' damping isn't calculated, but taken as 0.1 eV. The transitions between bands are smeared by 0.1 eV, and their lifetimes, which would smooth peaks and dips, are left out.", "A reflectance is a flat surface's at normal incidence, and the colour is that of its mirror reflection in daylight. They and ε are means over polarisations. The film is free-standing and has that mean ε, and the sunlight is AM1.5G. The sphere is far smaller than the wavelength, and a value for a range is a mean over photon energy.", "These are the figures of the magnetic order that is given, and can change much with that order. The plasma energy and colour can be far off if the moments are false. Correlation, which makes the electrons of a narrow f band heavier, is left out, so the real plasma energies are probably lower. r²SCAN misplaces the f levels of uranium, so the transitions from or to them are unreliable.", "The lowest plasmon is taken as the first energy at which ε₁ rises through zero with an ε₂ under 2, or under 5 if that zero is sharp. The strongest peak of energy loss can lie far higher. Over 8 eV ε₁ often grazes zero, so the plasmon can be many eV wide, and another zero could have counted. Its energy hasn't been tested against measurement.", "The remaining notes are on the crystal's structure and ground state.", "A partly filled 5f shell has several states in r²SCAN, and a calculation can end in one that is up to 0.1 eV per atom above the lowest, with another gap and another ranking of the magnetic orders. In our tests, r²SCAN's volumes for metals with moments on uranium ran from 4% too small to 7% too large. In our tests against measurement, r²SCAN bound U₂N₃ too strongly, by 0.12 to 0.15 eV per atom, though it had UN's formation energy right.", "DFT can miss strong correlation in the 5f bands of uranium, so the real states at the Fermi level may be quite different.", "r²SCAN can give a metal moments that are too large, or that the real one lacks, and can choose the wrong order."], "caution": "The crystal's structure or ground state is in some doubt; see the notes after the results.", "values": {"unscreened_plasma_energy_of_free_electrons_eV": 1.11, "polarisation_of_plasmon_and_onset": "along c", "lowest_plasmon_eV": 14.99, "interband_onset_eV": null, "reflectance_percent": {"450 nm": 45, "550 nm": 43, "633 nm": 36, "650 nm": 35}, "permittivity_at_633_nm": {"ε1": 15, "ε2": 6.1}, "interband_ε2": {"0.5 eV": 29, "0.75 eV": 21, "1 eV": 13, "1.25 eV": 8.4, "1.5 eV": 5.9, "2 eV": 6.6, "3 eV": 13, "5 eV": 7.1}, "colour_CIELAB": {"L*": 71, "a*": -5, "b*": -3, "C*": 6}, "sunlight_absorbed_by_an_opaque_piece_percent": 60, "daylight_through_a_10_nm_film_percent": 30, "width_of_hyperbolic_range_eV": 0.0, "absorption_of_a_small_sphere_in_water_um2_per_um3": {"400 to 700 nm": 9.8, "700 to 1350 nm": 5.6}, "mean_interband_ε2_from_800_to_2500_nm": 14}, "structure": {"cell": {"a": 3.818, "c": 6.542}, "sites": [["U", "2d", "1/3", "2/3", 0.279], ["P", "1a", 0, 0, 0], ["N", "2d", "1/3", "2/3", 0.631]], "relaxed_in": "r²SCAN", "starting_structure": "a calculated one from the Materials Project"}, "ground_state": {"method": "r²SCAN", "program": "dft", "energy_above_hull_meV_per_atom": 0, "magnetic_order": "ferromagnetic"}, "notes_on_the_results": {"notes": ["The free electrons' plasma energy is 1.11 eV (1.1 across c and 1.2 along c). The plasmon is given for light polarised along c, where the crystal conducts best. That polarisation's ε₁ first rises through zero at 3.41 eV, but with an ε₂ of 7.9 that is too damped to count as a plasmon. The lowest zero that is sharp, or has little loss, is the plasmon at 14.99 eV.", "Up to 8 eV, the mean ε₂ of the transitions between bands has a local peak of 17 at 2.5 eV. For light polarised along c, the ε₂ of the transitions between bands is already over 1 at 0.3 eV, the lowest energy that is looked at, so no onset is given. A clear window, in which it stays under 1 just above the plasmon, is looked for only where the plasmon lies under 5 eV.", "At 633 nm, depending on the polarisation, it reflects 38% across c and 34% along c, a contrast of 4 points.", "Between 0.5 and 5 eV, a small sphere of it in water absorbs with its most prominent peak at 1.23 eV, where its cross-section for each volume is 6.5 μm² per μm³ and ε is 2.5 + 13i for the polarisation that absorbs most. By 5 eV that cross-section has risen further, to 46. The sphere's plasmon needs ε₁ near −3.5 and a small ε₂.", "From 2.99 eV to 3.40 eV, ε₁ is negative for one polarisation and positive for another, and that is the widest of several such stretches. But to count as hyperbolic it has to be larger in size than ε₂ in both, and no such range is 0.05 eV wide. Within that stretch it comes nearest at 3.24 eV, where ε is 5.5 + 11i across c and −1.9 + 10i along c.", "The remaining notes are on the crystal's structure and ground state.", "The ground state's moments on uranium are the spins alone, without the orbital moments that spin–orbit coupling brings. The real moments on uranium, and their order, may be quite different, and in many such metals they vanish."]}, "run_times": {"this_property": ["r²SCAN single point with independent-particle optics (5 atoms, 1,352 k-points, 50 empty bands, spin-polarised): 41 min on 4 vCPUs (AMD EPYC)."]}}